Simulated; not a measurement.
{"formula": "FeCoNiZn", "space_group": "F-43m", "property": "magnetic ground state among collinear orders", "method": {"name": "r²SCAN", "program": "dft", "known_error": "On metals of V to Ni other than oxides and halides in our tests, it told rightly whether a magnet has a net moment or is an antiferromagnet in 82 of 96, made strong magnets' net moments 14% too large on average, and gave moments to 13 of 22 that have no magnetic order. Its competing phases and elements may have used any of our builds. Put on one zero, their energies agreed within 0.13 meV per atom in nine of ten, but about one magnetic run in fifty ended in another state."}, "notes": ["The moments are spins alone, and a site's is that within a sphere whose radius is about 0.4 of its atom's shortest bond.", "The polarisation is averaged over about 0.1 eV.", "Moments that are too large can reverse the polarisation's sign, as they do in iron.", "r²SCAN puts the magnetic metals Cr, Fe and Co too low in energy beside many of their compounds, so one that has been made can seem unstable, most of all where that element is among its competing phases.", "In our tests r²SCAN made most magnetic metals' net moments too large, a few by over half. A weak moment can be several times too large, and even a large one may not be real."], "caution": "Some of these results are doubtful; see the notes after them.", "structure": {"cell": {"a": 5.685}, "sites": [["Fe", "4a", 0, 0, 0], ["Co", "4c", 0.25, 0.25, 0.25], ["Ni", "4d", 0.75, 0.75, 0.75], ["Zn", "4b", 0.5, 0.5, 0.5]], "relaxed_in": "r²SCAN", "starting_structure": "a calculated one from the Open Quantum Materials Database"}, "values": {"magnetic_order": "ferromagnetic", "kind_of_order_is_decided_in_this_method": true, "net_moment_μB_per_formula_unit": 5.02, "magnetisation_T": 1.27, "site_moments_μB": {"Fe": 3.06, "Co": 1.66, "Ni": 0.68, "Zn": -0.06}, "spin_polarisation_at_fermi_level_percent": 59, "list_of_orders": [{"order": "parallel spins", "energy_meV_per_magnetic_atom": 0}, {"order": "spins opposed in 1/4 of the Co–Fe pairs at 2.46 Å, none of the Co–Co pairs at 4.02 Å and 1/4 of the Co–Fe pairs at 4.71 Å", "energy_meV_per_magnetic_atom": 130}, {"order": "spins opposed in 1/4 of the Co–Fe pairs at 2.46 Å, half of the Co–Co pairs at 4.02 Å and 7/12 of the Co–Fe pairs at 4.71 Å", "energy_meV_per_magnetic_atom": 145}]}, "ground_state": {"method": "r²SCAN", "program": "dft", "energy_above_hull_meV_per_atom": 78}, "notes_on_the_results": {"notes": ["By their coarse meshes of k-points, the list's energies can be several meV off.", "This is the lowest state found from 11 collinear starts. The list's distances and energies, per Fe or Co or Ni atom, are from rougher runs with fewer k-points, on the structure relaxed from parallel spins. With the two compared states relaxed and with the full k-points, the best other state of short period (spins opposed in 1/4 of the Co–Fe pairs at 2.46 Å, half of Co–Co at 4.02 Å and 3/4 of Co–Fe at 4.71 Å) lies 153 meV per Fe or Co or Ni atom higher. An order that turns over less often, as with two layers up and two down, or unevenly, as with one spin in four, lies closer to parallel spins, at +130 meV per Fe or Co or Ni atom in the rougher runs, but isn't counted as the best other state. At least one more order whose period is longer than the shortest in its direction lies closer too, and isn't counted either. The list leaves out further states, from +156 up.", "It isn't a half-metal: the minority spin has a gap of 0.20 eV, but the Fermi level lies 0.06 eV below it."]}}